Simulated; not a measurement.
{"formula": "MgV3O8", "space_group": "Cm", "property": "electronic permittivity and Born charges", "method": {"name": "HSE06 perturbation theory, with the ions held, on the structure from r²SCAN+U (U = 1 eV on V), in its magnetic order", "program": "dft", "known_error": "In our tests of HSE06 on 15 magnetic insulators, beside four in which it gave no value or didn't finish, the electronic permittivity was typically 6% from the measured one, and no crystal's mean error was much over 10%, except in two compounds of Eu, whose values were 20 and 51% too high."}, "notes": ["The indices and the reflectance, at normal incidence, hold well below the gap and above the vibrations, and the polarisability is by Clausius and Mossotti's relation. A single permittivity is a mean over directions, and the single index and the reflectance follow from the mean electronic permittivity. The principal indices are listed lowest first, and the birefringence is their spread.", "Tensors have x along a and y in the plane of a and b, and a Born tensor is that of the atom at its site's listed position, with a row for each direction of the field. An element's sites are numbered in the structure's order.", "The remaining notes are on the crystal's structure and ground state.", "r²SCAN+U can choose the wrong magnetic order, or give one to a crystal that really has none.", "A U can give moments to a compound with one d electron that really has none, as it does the metal SrVO₃, and VO₂, whose ions really pair."], "caution": "Some of these results are doubtful; see the notes after them.", "structure": {"cell": {"a": 12.037, "b": 3.695, "c": 6.428, "beta": 106.34}, "sites": [["Mg", "2a", 0, 0, 0], ["V", "2a", 0.106, 0, 0.581], ["V", "2a", 0.304, 0, 0.0301], ["V", "2a", 0.409, 0, 0.6057], ["O", "2a", 0.0718, 0, 0.3203], ["O", "2a", 0.1598, 0, 0.9578], ["O", "2a", 0.2557, 0, 0.6601], ["O", "2a", 0.3478, 0, 0.3221], ["O", "2a", 0.4465, 0, 0.9318], ["O", "2a", 0.573, 0, 0.6205], ["O", "2a", 0.826, 0, 0.0238], ["O", "2a", 0.9505, 0, 0.6477]], "relaxed_in": "r²SCAN+U (U = 1 eV on V)", "starting_structure": "a calculated one from the Alexandria database"}, "values": {"electronic_permittivity": 5.6, "refractive_index": 2.37, "principal_refractive_indices": [2.237, 2.36, 2.496], "birefringence": 0.26, "reflectance_below_the_gap": 0.165, "electronic_polarisability_Å3_per_formula_unit": 19.8, "electronic_permittivity_tensor": [[5.26, 0, 0.28], [0, 6.23, 0], [0.28, 0, 5.32]], "born_charges_e": [{"site": "Mg", "mean": 2.43, "tensor": [[2.74, 0, 0.02], [0, 1.79, 0], [0.27, 0, 2.76]]}, {"site": "V1", "mean": 5.07, "tensor": [[5.26, 0, 1.5], [0, 5.9, 0], [1.22, 0, 4.06]]}, {"site": "V2", "mean": 7.49, "tensor": [[4.72, 0, 1.13], [0, 10.67, 0], [-0.16, 0, 7.07]]}, {"site": "V3", "mean": 5.92, "tensor": [[5.14, 0, -0.61], [0, 5.26, 0], [0.41, 0, 7.36]]}, {"site": "O1", "mean": -1.52, "tensor": [[-0.74, 0, -0.39], [0, -0.84, 0], [-0.15, 0, -2.97]]}, {"site": "O2", "mean": -2.08, "tensor": [[-3.34, 0, -1.07], [0, -1.06, 0], [-1.09, 0, -1.84]]}, {"site": "O3", "mean": -2.32, "tensor": [[-4.0, 0, -0.88], [0, -0.83, 0], [-0.51, 0, -2.13]]}, {"site": "O4", "mean": -3.21, "tensor": [[-0.75, 0, -0.42], [0, -1.32, 0], [-0.54, 0, -7.55]]}, {"site": "O5", "mean": -2.69, "tensor": [[-2.85, 0, 0.68], [0, -1.98, 0], [0.89, 0, -3.24]]}, {"site": "O6", "mean": -2.74, "tensor": [[-2.78, 0, -0.09], [0, -4.64, 0], [-0.44, 0, -0.79]]}, {"site": "O7", "mean": -3.59, "tensor": [[-1.01, 0, -0.07], [0, -8.36, 0], [0.24, 0, -1.4]]}, {"site": "O8", "mean": -2.76, "tensor": [[-2.37, 0, 0.2], [0, -4.58, 0], [-0.15, 0, -1.34]]}]}, "ground_state": {"method": "r²SCAN+U", "program": "dft", "energy_above_hull_meV_per_atom": 66, "magnetic_order": "ferromagnetic", "kind_of_order_is_decided_in_this_method": false}, "notes_on_the_results": {"notes": ["Where the gap without exact exchange is narrow or closed, as it is here, HSE06's electronic permittivity can be far off.", "The structure's stability wasn't tested in HSE06. In r²SCAN+U a vibration at Γ is imaginary, at 343i cm⁻¹.", "The remaining notes are on the crystal's structure and ground state.", "Another structure of this formula, one from the Materials Project in space group P2_1/c, lies 63 meV per atom below the crystal.", "The magnetic order is undecided, since the lowest states are too close to rank with confidence."]}, "run_times": {"this_property": ["HSE06 single point (12 atoms, 72 k-points, spin-polarised): 4.9 min on 16 vCPUs (Intel Xeon).", "HSE06 DFPT permittivity and Born charges with their ground state (12 atoms, 72 k-points, further k-points of its own for the field's response, spin-polarised): 9.7 min on 32 vCPUs (Intel Xeon).", "Together these used 6.5 vCPU-hours."]}}